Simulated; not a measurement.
{"formula": "ZnAl", "space_group": "R-3m", "property": "relaxed structure and formation energy", "method": {"name": "r²SCAN", "program": "dft", "known_error": "On alloys and other crystals with few anions or none in our tests, it missed measured formation enthalpies by 0.05 eV per atom and volumes by 1.5% on average. Its competing phases and elements may have used any of our builds. Put on one zero, their energies agreed within 0.13 meV per atom in nine of ten, but about one magnetic run in fifty ended in another state."}, "notes": ["A learned potential took the relaxation's first steps, and DFT finished it. No distortion of lower symmetry was looked for, except any that an order of spins or orbitals brings, so the crystal may be unstable against one.", "The hull is built from a list of measured and predicted phases of these elements, in the same method. Most of those were relaxed by a learned potential and then loosely by DFT, which in a few left the potential's cell as it was.", "The states at the Fermi level are averaged over about 0.1 eV.", "The formation energy is relative to hcp Zn and fcc Al."], "caution": "Some of these results are doubtful; see the notes after them.", "structure": {"cell": {"a": 2.806, "c": 26.819}, "sites": [["Zn", "6c", 0, 0, 0.1263], ["Al", "6c", 0, 0, 0.3762]], "relaxed_in": "r²SCAN", "before_relaxation": {"source": "a calculated one from the Alexandria database", "space_group": "R-3m", "cell": {"a": 2.935, "c": 25.754}, "sites": [["Zn", "6c", 0, 0, 0.1262], ["Al", "6c", 0, 0, 0.3769]]}}, "values": {"formation_energy_eV_per_atom": 0.024, "energy_above_hull_meV_per_atom": 24, "cohesive_energy_eV_per_atom": 2.51, "band_gap_eV": 0.0, "states_at_fermi_level_per_eV_per_atom": 0.29, "unenhanced_sommerfeld_coefficient_mJ_per_K2_per_mol_of_atoms": 0.68, "density_g_per_cm3": 5.03, "volume_Å3_per_atom": 15.24, "magnetic_order": "none", "dimensions_of_bonding": 3, "is_polar": false, "nearest_neighbours_Å": {"Zn–Zn": 2.71, "Zn–Al": 2.76}, "neighbours": {"Zn": "9 Zn (3 at 2.71 and 6 at 2.81 Å) and 3 Al at 2.76 Å [cuboctahedron]", "Al": "3 Zn at 2.76 Å and 9 Al at 2.81 Å [cuboctahedron]"}, "lowest_mixture_of_other_formulas": [{"formula": "Al", "share_of_atoms": 0.5}, {"formula": "Zn", "share_of_atoms": 0.5}], "energy_above_that_mixture_meV_per_atom": 24}, "notes_on_the_results": {"notes": ["Learned potentials relaxed some other structures of this formula and put them higher, and DFT didn't calculate them, so one may still be lower. The nearest is in space group P4/mmm, and is estimated to lie about 25 meV per atom higher.", "The relaxed crystal is itself among the listed phases, one from Alexandria.", "No lower state came from starting with parallel spins."]}, "run_times": {"relaxation_and_ground_state": ["The learned potential PET-MAD, first guess at the structure, which DFT may not use (4 atoms): 15 s on 4 vCPUs (AMD EPYC).", "r²SCAN single point, 4 runs (4 atoms): from 5 s (169 k-points, spin-polarised) to 8 s (675 k-points, spin-polarised, light settings) on 4 vCPUs (AMD EPYC), summing to 26 s.", "r²SCAN relaxation (4 atoms, 675 k-points, 8 steps): 6 s on 4 vCPUs (AMD EPYC).", "r²SCAN relaxation (4 atoms, 3,456 k-points, 6 steps): 11 s on 16 vCPUs (AMD EPYC).", "r²SCAN single point with band energies (4 atoms, 784 k-points, bands at 338 k-points): 9 s on 4 vCPUs (AMD EPYC).", "Together these used 6.7 vCPU-minutes."]}}